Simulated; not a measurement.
{"formula": "Ce2USe5", "space_group": "Pnma", "property": "effective masses", "method": {"name": "r²SCAN+rVV10 without spin–orbit coupling or phonons, as the bare bands' conductivity masses, averaged over each edge's carriers at 300 K", "program": "The DFT code and BoltzTraP2 26.3.1", "known_error": "We have no test on magnets or on bands as narrow as its holes', whose masses depend strongly on the functional, and whose real carriers often hop as small polarons."}, "notes": ["A carrier's mass is the harmonic mean over directions.", "The distance to the next band is the least at one k-point, among the states within 0.1 eV of the edge.", "A density-of-states mass is that of one band with both spins which would hold as many carriers.", "The moments are held in their order, which a real crystal may have lost at 300 K. Another order, even of nearly the same energy, can halve or double a heavy mass.", "In reality an actinide's 5f bands are much changed by spin–orbit coupling and by correlation, which are left out, so the figures for any edge that is made of them are only a rough guide.", "The remaining notes are on the crystal's structure and ground state.", "r²SCAN leaves the 4f electron of trivalent Ce at the Fermi level, which can make an insulator a metal. A partly filled 4f shell has several states in r²SCAN, and a calculation can end in one that is up to 0.1 eV per atom above the lowest.", "A partly filled 5f shell has several states in r²SCAN, and a calculation can end in one that is up to 0.1 eV per atom above the lowest, with another gap and another ranking of the magnetic orders.", "The ground state's moments on uranium are the spins alone, without the orbital moments that spin–orbit coupling brings. The real moments on uranium, and their order, may be quite different, or they may vanish.", "r²SCAN puts the filled 5f levels of uranium too high and the empty ones too low, so the real gap may be much wider than r²SCAN's.", "r²SCAN+rVV10 can choose the wrong magnetic order, or give one to a crystal that really has none."], "caution": "Some of these results are doubtful; see the notes after them.", "values": {"electron_mass_mₑ": 1.3, "electron_masses_by_direction_mₑ": {"along b": 0.89, "along a": 1.6, "along c": 1.9}, "electron_density_of_states_mass_mₑ": 0.72, "effective_density_of_conduction_states_at_300_K_per_cm3": 1.5e+19, "conduction_bottom_at": "Γ", "distance_to_the_next_conduction_band_of_its_spin_eV": 0.05, "distance_to_the_conduction_bottom_of_the_other_spin_eV": 0.56, "hole_mass_mₑ": 4.1, "hole_masses_by_direction_mₑ": {"along b": 1.6, "along a": 17, "along c": 17}, "hole_density_of_states_mass_mₑ": 2.7, "effective_density_of_valence_states_at_300_K_per_cm3": 1.1e+20, "valence_top_at": "Γ", "distance_to_the_next_valence_band_of_its_spin_eV": 0.0, "distance_to_the_valence_top_of_the_other_spin_eV": 0.65}, "structure": {"cell": {"a": 12.348, "b": 8.518, "c": 7.867}, "sites": [["Ce", "8d", 0.1772, -0.0008, 0.0243], ["U", "4c", 0.4893, 0.25, 0.0761], ["Se", "4c", 0.2152, 0.25, 0.3042], ["Se", "4c", 0.3139, 0.25, 0.8333], ["Se", "4c", 0.4985, 0.25, 0.4588], ["Se", "8d", 0.0934, 0.0441, 0.6654]], "relaxed_in": "r²SCAN+rVV10", "starting_structure": "a calculated one from the Materials Project"}, "ground_state": {"method": "r²SCAN+rVV10", "program": "dft", "energy_above_hull_meV_per_atom": 0, "magnetic_order": "ferromagnetic", "kind_of_order_is_decided_in_this_method": false}, "notes_on_the_results": {"notes": ["The gap of these bands, 0.21 eV, is well under HSE06's, 1.33, so their edges may be other states than the real ones, or have other shapes.", "The conduction band may be cerium's 4f, which r²SCAN misplaces.", "The remaining notes are on the crystal's structure and ground state.", "The magnetic order is undecided, since the runs disagree on how the lowest states rank.", "The magnetic order is in doubt, since the runs that ranked the orders may have filled the orbitals differently."]}, "run_times": {"this_property": ["r²SCAN+rVV10 single point with band energies (32 atoms, 75 k-points, bands at 20 k-points, spin-polarised): 8.6 min on 16 vCPUs (AMD EPYC).", "r²SCAN+rVV10 single point with band energies, 8 runs (32 atoms, 75 k-points, spin-polarised): from 16 min (bands at 20 k-points) to 48 min (bands at 79 k-points) on 32 vCPUs, summing to 4.9 h.", "r²SCAN+rVV10 single point with band energies, with its SCF unconverged, 2 runs (32 atoms, 75 k-points, bands at 20 k-points, spin-polarised): 9.1 to 21 min each on 16 vCPUs (AMD EPYC).", "BoltzTraP2, band interpolation and Boltzmann transport (32 atoms, 25 bands, 166 irreducible k-points): 5 s on 4 vCPUs (Intel Xeon).", "Together these used 167 vCPU-hours."]}}